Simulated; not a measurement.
{"formula": "CoAs2", "space_group": "P2_1/c", "property": "a calculation that gave no result", "of": {"calculation": "the study of a defect in DD-RSH-CAM", "settings": {"put": "vacancy", "on": "As"}}, "method": {"name": "the study of a defect in DD-RSH-CAM, for the crystal as relaxed in r²SCAN", "program": "dft"}, "caution": "The crystal's structure or ground state is in some doubt; see the notes after the results.", "structure": {"cell": {"a": 5.886, "b": 5.847, "c": 5.937, "beta": 115.78}, "sites": [["Co", "4e", 0.2286, 0.0012, 0.2157], ["As", "4e", 0.1571, 0.1344, 0.8259], ["As", "4e", 0.3459, 0.6324, 0.1335]], "relaxed_in": "r²SCAN", "starting_structure": "a measured one from the Crystallography Open Database"}, "ground_state": {"method": "r²SCAN", "program": "dft", "energy_above_hull_meV_per_atom": 0, "magnetic_order": "none"}, "notes_on_the_results": {"notes": ["The electrons settled in a state without a gap in DD-RSH-CAM, although r²SCAN has one, so the result can't be trusted.", "The remaining notes are on the crystal's structure and ground state.", "In r²SCAN, a gap as narrow as this crystal's is often half the real one, or less."]}, "run_times": {"this_calculation": ["r²SCAN DFPT permittivity and Born charges with their ground state (12 atoms, 192 k-points, 800-point k-mesh for the density and further k-points of its own for the field's response): 3.2 min on 16 vCPUs (AMD EPYC).", "RPA@r²SCAN dielectric matrix at one q-point with its ground state (12 atoms, 4 k-points, 768 empty bands, 150 eV screening cutoff): 20 s on 16 vCPUs (AMD EPYC).", "DD-RSH-CAM single point (12 atoms, 96 k-points): 4.2 min on 16 vCPUs (AMD EPYC).", "DD-RSH-CAM's screened stand-in single point with band energies (12 atoms, 96 k-points, bands at 7 k-points): 5.2 min on 16 vCPUs (AMD EPYC).", "Together these used 3.4 vCPU-hours."]}}